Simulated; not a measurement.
{"formula": "Y(SeO3)F", "space_group": "P2_1/m", "property": "point defect", "of": {"defect": "F vacancy"}, "method": {"name": "r²SCAN supercell at one k-point, searched from several starting structures in PBEsol, corrected for its size, and set against HSE06's band edges", "program": "VASP 6.6.1, with our DFT code for the band edges and the permittivity, and pydefect 0.10.1 for the correction", "known_error": "Seven anion vacancies' levels were 0.6 eV from measured ones on average; formation energies were 0.5 eV off for Schottky and Frenkel pairs, nearly all in halides, and a like calculation of neutral oxygen vacancies was 0.8 eV off."}, "notes": ["Charges from +1 to −3 were calculated, in a supercell of 48 atoms whose images lie 9.6 Å apart. There, at one mean-value k-point, away from Γ, VASP relaxed 14 defect structures with PBEsol, and then, with r²SCAN, the best at each charge that the defect held. A relaxation stops, often at its first step in the second functional, once it is predicted to gain under 4 meV more in the first or 8 meV in the second, and that gain is counted. One that runs out of steps may have up to 50 meV left. The size correction (after Kumagai and Oba) uses a static permittivity of 4.9 to 10.1 by axis.", "Only the nearest neighbours are listed, so longer bonds may be left out.", "The remaining notes are on the crystal's structure and ground state.", "A real form can lie above another if it is made at high pressure or temperature. DFT can also misrank two forms, as r²SCAN puts rutile above anatase, and hcp Co above bcc.", "The gap in r²SCAN is typically 20 to 30% too narrow, by our tests."], "caution": "Some of these results are doubtful; see the notes after them.", "values": {"stable_charges": null, "transition_levels": null, "formation_energy_with_fermi_level_at_valence_band_top_eV": null, "formation_energy_with_fermi_level_in_mid_gap_eV": null}, "structure": {"cell": {"a": 4.387, "b": 7.013, "c": 6.562, "beta": 95.62}, "sites": [["Y", "2e", 0.0397, 0.25, 0.1326], ["Se", "2e", 0.8175, 0.25, 0.6486], ["O", "2e", 0.0777, 0.25, 0.4796], ["O", "4f", 0.0564, 0.574, 0.1806], ["F", "2e", 0.5392, 0.25, 0.1412]], "relaxed_in": "r²SCAN", "starting_structure": "a calculated one from the Materials Project"}, "ground_state": {"method": "r²SCAN", "program": "our DFT code", "energy_above_hull_meV_per_atom": 11, "magnetic_order": "none"}, "notes_on_the_results": {"notes": ["The band edges are HSE06's, by our DFT code, 5.5 eV apart. Aligned by the mean electrostatic potential, HSE06's valence-band top lies 0.60 eV below r²SCAN's, and its conduction-band bottom 0.46 eV above r²SCAN's, whose gap is 4.44 eV with the supercell's settings. Unless it is said below, a deep level stays put while those edges move, so its depth changes by that edge's shift.", "The defect's levels aren't settled, since at a charge of −3 the whole cell rearranged. Started from the same rearrangement, the perfect supercell gains nothing that matters in PBEsol, so the rearrangement is the defect's own, and reaches too far for this cell.", "The study goes on without counting those runs of the defect, so none of the numbers below is settled. That leaves no calculated state at a charge of −3, though one there may be stable. It may lie far lower, so any formation energy below may be far too high, and any charge beyond those that were calculated is a guess. As the Fermi level rises through the gap, the defect's charge goes from +1 to 0, then −2. (+1/0) lies 2.99 eV above the valence-band top and 2.51 eV below the conduction-band bottom. (0/−2) lies 3.60 eV above the valence-band top and 1.90 eV below the conduction-band bottom. It takes more than one electron at once (negative U), and there the charge −1 lies 1.01 eV higher. A missing state could only deepen the donor level.", "At a charge of +1, its 2 nearest Y (at first 2.19 Å away) move about 0.15 Å outwards. At a charge of 0, with one unpaired electron and 53% of the atoms' spin on one Se, one O atom nearby moves 2.7 Å, into the empty site, and then has 2 Y at 2.05 to 2.11 Å. At a charge of −2, with one unpaired electron and 85% of the atoms' spin on one Se and one O, one O atom nearby moves 3.0 Å, into the empty site, and then has 2 Y at 2.05 to 2.08 Å.", "Formation energy, not settled: 2.24 eV with the Fermi level in mid-gap (−0.51 eV at the valence-band top and −1.32 eV at the conduction-band bottom), under the conditions of growth that favour the defect most, with a chemical potential, counted from the element at 0 K, of −3.33 eV for F, in equilibrium with elemental Se, solid YF₃ from the Materials Project, solid Y₃(SeO₃)₄F (structure by analogy) and solid Y₃O₂F₅ (structure by analogy). Under the conditions that favour it least, it costs 0.47 eV more. Where the energy is below zero, the defect would form until it had moved the Fermi level. These energies put the crystal 11 meV per atom above its competing phases of other formulas, which is within the functional's error, so it is taken as level with them, which narrows the chemical potentials' range or fixes them.", "At a charge of 0 the defect can capture a hole from the valence-band top, which frees 2.99 eV. Its luminescence isn't settled, since with the atoms held the charge of +1 didn't stay on the defect, so these numbers are only for information. The atoms then rearrange, by 12.7 amu^½ Å in mass-weighted distance, and give 2.73 eV to phonons, so the emission peaks at 0.26 eV. Of that relaxation, 0.27 eV is the correction for the cell's size, mostly for the ions' polarisation beyond it. The motion and its forces are only those within the cell. An atom moves by 1.5 Å or more, so that distance is too long if a like site lies nearer. By the forces that set off that motion, the phonons' mean energy is 22 meV, and so the Huang–Rhys factor is 122. That makes the band 0.58 eV wide at half its height in the cold, and 0.91 eV at 300 K. The two states' parabolas cross 0.01 eV up, which is the classical barrier to capture without light. Any error in HSE06's gap passes into these energies.", "At a charge of −2 and −3 at least one starting structure didn't settle, or rearranged the whole cell, and is left out. At a charge of −2 the defect has more electrons than its kind usually holds. The extra electrons may be trapped on the host's atoms beside it, and no run shows whether they would be lower if trapped far away.", "These further numbers aren't settled. A state at a charge of −3 isn't counted, since the whole cell rearranged. If it is counted, then by r²SCAN's own states, at +1, 0, −1, −2 and −3, (−2/−3) lies 1.26 eV below the conduction-band bottom.", "The remaining notes are on the crystal's structure and ground state.", "Another structure of this formula, one from the Materials Project in space group P2_1/c, lies 7 meV per atom below the crystal."]}, "run_times": {"this_property": ["Our DFT code, r²SCAN single point (12 atoms, 48 k-points): 6 s on 4 vCPUs (Intel Xeon 6975P-C).", "Our DFT code, HSE06 single point with band energies (12 atoms, 24 k-points, bands at 3 k-points): 42 s on 16 vCPUs (Intel Xeon).", "Our DFT code, r²SCAN single point with band energies (12 atoms, 84 k-points, bands at 4 k-points): 10 s on 4 vCPUs (Intel Xeon 6975P-C).", "Our DFT code, r²SCAN DFPT Γ-point phonons, permittivity and Born charges with their ground state (12 atoms, 48 k-points, further k-points of its own for the field's response): 40 s on 4 vCPUs (AMD EPYC 9R45).", "pydefect, finite-size charge corrections, 22 runs: 2 to 3 s each on 4 vCPUs, summing to 51 s.", "Its runs, timed or not, include those on the perfect crystal, and any on an element, but not those behind its hull of competing phases."]}}